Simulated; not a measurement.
{"formula": "Rb2SnIBr5", "space_group": "I4mm", "property": "Bader charges", "method": {"name": "r²SCAN+rVV10, with Bader's analysis of the density", "program": "our DFT code", "known_error": "In our tests on over 100 crystals, our DFT code's and VASP's mean charges of an element differed by 0.01 e in the median, and by about 0.3 e at most, in perchlorates, where our DFT code's match a calculation with all the electrons."}, "notes": ["A Bader charge is not an oxidation state: in a salt it's usually smaller, and in an alloy it also counts how the atoms share the space.", "Our own script averages the atoms' charges, and gives any maximum of the density on a bond between two like atoms of a non-metal or metalloid to those atoms.", "The values leave out spin–orbit coupling.", "The remaining notes are on the crystal's structure and ground state.", "The gap of a halide in r²SCAN+rVV10 is typically 25 to 35% too narrow, by our tests.", "With spin–orbit coupling a gap in r²SCAN+rVV10 is usually too narrow, so it needn't be nearer the real one than the gap without."], "structure": {"cell": {"a": 7.591, "c": 10.867}, "sites": [["Rb", "4b", 0, 0.5, 0], ["Sn", "2a", 0, 0, 0.2489], ["I", "2a", 0, 0, 0.5088], ["Br", "2a", 0, 0, 0.0078], ["Br", "8c", 0.2442, 0.2442, 0.2501]], "relaxed_in": "r²SCAN+rVV10", "starting_structure": "a calculated one from the Alexandria database"}, "values": {"mean_charges_e": {"Rb": 0.87, "Sn": 1.72, "I": -0.48, "Br": -0.6}, "mean_basin_volumes_Å3": {"Rb": 29.9, "Sn": 14.8, "I": 45.1, "Br": 38.6}}, "ground_state": {"method": "r²SCAN+rVV10", "program": "our DFT code", "energy_above_hull_meV_per_atom": 10, "magnetic_order": "none"}, "run_times": {"this_property": ["Our DFT code, r²SCAN+rVV10 single point with Bader charges (9 atoms, 5×5×5 k-mesh): 21 s on 4 vCPUs (Intel Xeon)."]}}